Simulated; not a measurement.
{"formula": "C22H24O8", "space_group": "P-1", "property": "relaxed structure and formation energy", "method": {"name": "r²SCAN+rVV10", "program": "dft", "known_error": "On molecular and organic crystals with hydrogen in our tests, none with a Hubbard U, it put 14 formation energies 0.1 eV per atom below their measured enthalpies, and made volumes 5% too small, on average. Its competing phases and elements may have used any of our builds. Put on one zero, their energies agreed within 0.13 meV per atom in nine of ten, but about one magnetic run in fifty ended in another state."}, "notes": ["The hull is built from a list of measured and predicted phases of these elements, in the same method. Most of those were relaxed by a learned potential and then loosely by DFT, which in a few left the potential's cell as it was.", "The formation energy leaves out zero-point energy, which matters with so much hydrogen.", "The cohesive energy is relative to free atoms, and not to free molecules.", "An organic compound can lie far above the hull and still keep, since its bonds change only over high barriers.", "The groups are judged by their atoms' distances, and leave out bonds to metals.", "A label such as C1 counts that element's sites, in the structure's order.", "The formation energy is relative to graphite, H₂ molecules and O₂ molecules.", "Our list of phases has no other structure of this formula, so none was compared.", "In a crystal of molecules, the gap in r²SCAN+rVV10 was typically 35 to 45% narrower than by G₀W₀ in our tests."], "structure": {"cell": {"a": 5.316, "b": 8.121, "c": 11.255, "alpha": 82.77, "beta": 82.62, "gamma": 74.88}, "sites": [["C", "2i", 0.0093, 0.2164, 0.409], ["C", "2i", 0.0634, 0.0533, 0.1975], ["C", "2i", 0.0825, 0.2693, 0.9679], ["C", "2i", 0.1039, 0.97, 0.0834], ["C", "2i", 0.127, 0.0823, 0.9584], ["C", "2i", 0.1561, 0.8117, 0.7767], ["C", "2i", 0.1763, 0.2634, 0.5829], ["C", "2i", 0.1839, 0.7298, 0.6729], ["C", "2i", 0.2223, 0.0806, 0.3843], ["C", "2i", 0.2493, 0.0004, 0.2794], ["C", "2i", 0.4398, 0.4802, 0.2695], ["H", "2i", 0.1166, 0.3534, 0.6512], ["H", "2i", 0.2002, 0.132, 0.6252], ["H", "2i", 0.2178, 0.4346, 0.026], ["H", "2i", 0.2733, 0.8603, 0.0864], ["H", "2i", 0.3168, 0.0353, 0.9078], ["H", "2i", 0.3063, 0.7703, 0.8383], ["H", "2i", 0.3595, 0.2814, 0.5331], ["H", "2i", 0.3125, 0.5935, 0.3067], ["H", "2i", 0.3702, 0.0371, 0.4462], ["H", "2i", 0.3233, 0.3939, 0.253], ["H", "2i", 0.418, 0.8943, 0.2621], ["H", "2i", 0.4537, 0.4829, 0.8152], ["O", "2i", 0.0293, 0.6942, 0.494], ["O", "2i", 0.1206, 0.6255, 0.0577], ["O", "2i", 0.2762, 0.3099, 0.0095], ["O", "2i", 0.3849, 0.5968, 0.6422]], "relaxed_in": "r²SCAN+rVV10", "before_relaxation": {"source": "a measured one from the Crystallography Open Database", "space_group": "P-1", "cell": {"a": 5.54, "b": 8.259, "c": 11.281, "alpha": 83.61, "beta": 83.27, "gamma": 74.48}, "sites": [["C", "2i", 0.0128, 0.2129, 0.4109], ["C", "2i", 0.067, 0.0539, 0.1974], ["C", "2i", 0.0723, 0.2685, 0.9688], ["C", "2i", 0.1058, 0.971, 0.0819], ["C", "2i", 0.1179, 0.0827, 0.9584], ["C", "2i", 0.1486, 0.8155, 0.7746], ["C", "2i", 0.172, 0.2635, 0.5862], ["C", "2i", 0.176, 0.7359, 0.6697], ["C", "2i", 0.2217, 0.0823, 0.3845], ["C", "2i", 0.2484, 0.0034, 0.2782], ["C", "2i", 0.4497, 0.4687, 0.2781], ["H", "2i", 0.1284, 0.3382, 0.6493], ["H", "2i", 0.199, 0.149, 0.6203], ["H", "2i", 0.2135, 0.4249, 0.0207], ["H", "2i", 0.2541, 0.8745, 0.0833], ["H", "2i", 0.274, 0.0387, 0.9085], ["H", "2i", 0.2741, 0.7822, 0.8269], ["H", "2i", 0.323, 0.2782, 0.5403], ["H", "2i", 0.3295, 0.5647, 0.3094], ["H", "2i", 0.3454, 0.0465, 0.4376], ["H", "2i", 0.3639, 0.3884, 0.261], ["H", "2i", 0.39, 0.9158, 0.2617], ["H", "2i", 0.4616, 0.4958, 0.7942], ["O", "2i", 0.0282, 0.6989, 0.49], ["O", "2i", 0.1261, 0.6287, 0.0508], ["O", "2i", 0.2674, 0.3082, 0.0039], ["O", "2i", 0.3755, 0.6074, 0.6356]]}}, "values": {"formation_energy_eV_per_atom": -0.302, "energy_above_hull_meV_per_atom": 220, "cohesive_energy_eV_per_atom": 4.9, "band_gap_eV": 3.2, "gap_is_direct": false, "least_direct_gap_eV": 3.27, "density_g_per_cm3": 1.49, "volume_Å3_per_atom": 8.58, "magnetic_order": "none", "covalent_groups_of_non_metals_per_formula_unit": {"C22H24O8": 1}, "dimensions_of_bonding": 0, "is_polar": false, "nearest_neighbours_Å": {"H–O": 1.01, "C–H": 1.08, "C–O": 1.23, "C–C": 1.39}, "neighbours": {"C1 and C8": "1 O at 1.35 Å and 2 C at 1.39 to 1.42 Å", "C2": "3 C (1 at 1.39, 1 at 1.40 and 1 at 1.49 Å)", "C3": "2 O at 1.23 and 1.31 Å (124° apart) and 1 C at 1.49 Å", "C4 and C5": "1 H at 1.09 Å and 3 C at 1.49 to 1.59 Å", "C6, C9 and C10": "1 H at 1.08 to 1.09 Å and 2 C at 1.39 to 1.40 Å (C–C–C 121°)", "C7 and C11": "3 H at 1.09 to 1.10 Å and 1 O at 1.42 to 1.43 Å", "H1, H2, H4, H5, H6, H7, H8, H9, H10, H11 and H12": "1 C at 1.08 to 1.10 Å", "H3": "1 O at 1.01 Å, facing 1 O at 1.57 Å (O–H···O 177°)", "O1 and O4": "2 C at 1.35 to 1.43 Å (116 to 117° apart)", "O2": "1 C at 1.23 Å", "O3": "1 H at 1.01 Å and 1 C at 1.31 Å"}, "lowest_mixture_of_other_formulas": [{"formula": "H2O", "space_group": "R-3", "share_of_atoms": 0.444, "formation_energy_eV_per_atom": -1.067, "structure_is_from": "the Materials Project"}, {"formula": "C", "share_of_atoms": 0.37}, {"formula": "CH4", "space_group": "I-43m", "share_of_atoms": 0.185, "formation_energy_eV_per_atom": -0.258, "structure_is_from": "the Materials Project"}], "energy_above_that_mixture_meV_per_atom": 220}, "measured": ["Measured at 150 K: a = 5.540 Å, b = 8.259 Å, c = 11.281 Å, α = 83.61°, β = 83.27° and γ = 74.48° (Mishra et al., IUCrJ, 2015; COD 1542836). The relaxed volume is 5.9% smaller. In the measured cell, the relaxed fractional coordinates put every atom but H within 0.14 Å of its measured place, and every H within 0.26 Å. A measured place of H is often rough, above all where it was found with X-rays, which hardly see H and put it too near the atom that it is bonded to."], "notes_on_the_results": {"notes": ["DFT reaches this structure both by itself and after a learned potential has taken the relaxation's first steps. No distortion of lower symmetry was looked for, except any that an order of spins or orbitals brings, so the crystal may be unstable against one.", "Its volume ends 6% smaller than in the measured structure from which it began. The calculation leaves out thermal and zero-point expansion.", "The strongest bonds, judged by their lengths, form separate C₂₂H₂₄O₈ groups, and the shortest contact between those is H–O at 1.57 Å. Between atoms other than H it is O–O at 2.58 Å.", "No moments survive from a start with parallel spins.", "The band gap is indirect, from the zone-boundary point k = (0, 0, 0.5) to the zone-boundary point k = (0.5, 0, 0). The least direct gap lies at the zone-boundary point k = (0.5, 0, 0.5). Here k is in the reciprocal axes of the conventional cell."]}, "run_times": {"relaxation_and_ground_state": ["The learned potential PET-MAD, first guess at the structure, which DFT may not use (54 atoms): 32 s on 4 vCPUs (AMD EPYC).", "r²SCAN+rVV10 single point, 2 runs (54 atoms, 24 k-points, spin-polarised): 16 to 19 s each on 16 vCPUs (Intel Xeon).", "r²SCAN+rVV10 relaxation, 5 runs (54 atoms): from 13 s (100 k-points, 2 steps) to 39 s (16 k-points, 7 steps) on 16 vCPUs, summing to 2.2 min.", "r²SCAN+rVV10 single point with band energies, 2 runs (54 atoms, 24 k-points): 23 s (bands at 51 k-points) and 34 s (bands at 110 k-points) on 16 vCPUs (Intel Xeon).", "Together these used 62 vCPU-minutes."]}}